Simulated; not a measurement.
{"formula": "BaPb3S4", "space_group": "Cmmm", "property": "band gap", "method": {"name": "HSE06, without phonons or spin–orbit coupling, but for the values that name the coupling", "program": "dft", "known_error": "In our tests on 56 compounds of Tl, Pb or Bi, HSE06 without spin–orbit coupling missed the measured gap by 0.5 eV on average, and was usually too wide."}, "notes": ["The change that spin–orbit coupling makes to the gap is from HSE06 made self-consistent with it.", "The gap with the coupling is the one to compare with measurement.", "In our tests on 16 gaps under 4 eV, HSE06 with the coupling was 0.2 eV narrower than measured on average, and it can be 1 eV narrower in an ionic crystal."], "values": {"band_gap_eV": 1.36, "gap_type": "direct", "valence_top_at": "Γ", "conduction_bottom_at": "Γ", "least_direct_gap_eV": 1.36, "band_gap_with_spin_orbit_eV": 0.67, "least_direct_gap_with_spin_orbit_eV": 0.67}, "structure": {"cell": {"a": 8.57, "b": 12.107, "c": 4.285}, "sites": [["Ba", "2a", 0, 0, 0], ["Pb", "2b", 0.5, 0, 0], ["Pb", "4f", 0.25, 0.25, 0.5], ["S", "4h", 0.259, 0, 0.5], ["S", "4i", 0, 0.2545, 0]], "relaxed_in": "r²SCAN+rVV10", "starting_structure": "a calculated one from the Alexandria database"}, "ground_state": {"method": "r²SCAN+rVV10", "program": "dft", "energy_above_hull_meV_per_atom": 15, "band_gap_eV": 1.11, "band_gap_with_spin_orbit_eV": 0.44, "magnetic_order": "none"}, "run_times": {"this_property": ["HSE06 single point with band energies (8 atoms, 105 k-points, bands at 7 k-points): 21 s on 16 vCPUs (Intel Xeon).", "HSE06 single point (8 atoms, 16 k-points): 8 s on 16 vCPUs (Intel Xeon).", "HSE06+SOC single point (8 atoms, 16 k-points): 36 s on 16 vCPUs (Intel Xeon).", "Together these used 17 vCPU-minutes."]}}